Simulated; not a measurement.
{"formula": "CeGaBr", "space_group": "P-3m1", "property": "magnetic ground state among collinear orders", "method": {"name": "r²SCAN+rVV10", "program": "dft", "known_error": "On compounds of Ce, Yb and the actinides in our tests, it told rightly whether a magnet has a net moment or is an antiferromagnet in 29 of 41, and gave moments to 30 of 43 that have no magnetic order. Its competing phases and elements may have used any of our builds. Put on one zero, their energies agreed within 0.13 meV per atom in nine of ten, but about one magnetic run in fifty ended in another state."}, "notes": ["The moments are spins alone, and a site's is that within a sphere whose radius is about 0.4 of its atom's shortest bond.", "r²SCAN leaves the 4f electron of trivalent Ce at the Fermi level, which can make an insulator a metal. A partly filled 4f shell has several states in r²SCAN, and a calculation can end in one that is up to 0.1 eV per atom above the lowest.", "Beside the open 4f shell of trivalent Ce, Eu or Yb, the gap in r²SCAN+rVV10 usually opens at the 4f levels, and was 4 to 8 times too narrow in our tests on five oxides.", "The moment on Ce is the spin alone, without the orbital moment, which opposes the spin and is usually larger."], "caution": "Some of these results are doubtful; see the notes after them.", "structure": {"cell": {"a": 4.241, "c": 10.931}, "sites": [["Ce", "2c", 0, 0, 0.195], ["Ga", "2d", "1/3", "2/3", 0.0287], ["Br", "2d", "1/3", "2/3", 0.6386]], "relaxed_in": "r²SCAN+rVV10", "starting_structure": "a calculated one from the Open Quantum Materials Database"}, "values": {"magnetic_order": "antiferromagnetic", "kind_of_order_is_decided_in_this_method": false, "net_moment_μB_per_formula_unit": 0.0, "site_moments_μB": {"Ce": [1.06, -1.06]}, "list_of_orders_from_another_structure_or_filling": [{"order": "the ground state's order (spins opposed in 2/3 of the Ce–Ce pairs at 4.22 Å, none at 4.24 Å, none at 6.66 Å and 2/3 at 7.31 Å)", "energy_meV_per_magnetic_atom": -187}, {"order": "spins opposed in 2/3 of the Ce–Ce pairs at 4.22 Å, none at 4.24 Å, all at 6.66 Å and 1/3 at 7.31 Å", "energy_meV_per_magnetic_atom": -186}, {"order": "spins opposed in 2/3 of the Ce–Ce pairs at 4.22 Å, none at 4.24 Å, all at 6.66 Å and 2/3 at 7.31 Å", "energy_meV_per_magnetic_atom": -139}, {"order": "spins opposed in 2/3 of the Ce–Ce pairs at 4.22 Å, all at 4.24 Å, none at 6.66 Å and 2/3 at 7.31 Å", "energy_meV_per_magnetic_atom": -137}, {"order": "parallel spins", "energy_meV_per_magnetic_atom": 0}]}, "ground_state": {"method": "r²SCAN+rVV10", "program": "dft", "energy_above_hull_meV_per_atom": 0}, "notes_on_the_results": {"notes": ["By their coarse meshes of k-points, the list's energies can be several meV off.", "The magnetic order is undecided, since the states that were compared may fill their orbitals differently. The values are for the one that ends lowest. Spins are opposed in 2/3 of the Ce–Ce pairs at 4.24 Å and in none at 4.26 Å. The spins form alternating (100) layers, 3.7 Å apart.", "This is the lowest state found from ten collinear starts. The list's distances and energies, per Ce, are from rougher runs with fewer k-points, on the structure to which parallel spins first relaxed. With the two compared states relaxed and with the full k-points, this state lies 47 meV per Ce below parallel spins. The list leaves out further states, from −137 up.", "In our runs on such 4f spins, the parallel order and the best opposed one mostly lie within a few meV, so a difference this large probably comes from another filling of the 4f orbitals. So the order is in doubt.", "Parallel spins gain 141 meV per Ce by a distortion that changes the crystal's symmetry, to which an opposed order led, and the comparison allows for that. Much of that gain may come from another filling of the f orbitals, and not from the atoms' moves.", "The list is from before parallel spins gained 141 meV per Ce, so its differences hold much of that gain, and aren't couplings of the spins."]}}